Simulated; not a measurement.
{"formula": "BS2F3", "space_group": "C2/c", "property": "effective masses", "method": {"name": "r²SCAN+rVV10 without spin–orbit coupling or phonons, as the bare bands' conductivity masses, averaged over each edge's carriers at 300 K", "program": "The DFT code and BoltzTraP2 26.3.1", "known_error": "In our tests against HSE06 with spin–orbit coupling, r²SCAN's mean masses were 8% off for the electrons of 12 semiconductors and 13% off for the holes of nine, which were mostly too light."}, "notes": ["A carrier's mass is the harmonic mean over directions.", "The distance to the next band is the least at one k-point, among the states within 0.1 eV of the edge.", "Coordinates of k are in the reciprocal axes of the conventional cell.", "The remaining notes are on the crystal's structure and ground state.", "The gap of a halide in r²SCAN+rVV10 is typically 25 to 35% too narrow, by our tests."], "caution": "The crystal's structure or ground state is in some doubt; see the notes after the results.", "values": {"electron_mass_mₑ": 2.3, "electron_masses_by_direction_mₑ": {"at 16° from c": 1.5, "along b": 2.6, "at 16° from the normal to the bc plane": 3.8}, "electron_density_of_states_mass_mₑ": 4.8, "effective_density_of_conduction_states_at_300_K_per_cm3": 2.6e+20, "conduction_bottom_at": "zone-boundary point k = (0, 1, 0)", "distance_to_the_next_conduction_band_eV": 0.0, "hole_mass_mₑ": 1.4, "hole_masses_by_direction_mₑ": {"along c": 0.49, "along b": 14, "normal to the bc plane": 19}, "hole_density_of_states_mass_mₑ": 3.8, "effective_density_of_valence_states_at_300_K_per_cm3": 1.9e+20, "valence_top_at": "zone-boundary point k = (0, 1, 0)", "distance_to_the_next_valence_band_eV": 0.01}, "structure": {"cell": {"a": 8.245, "b": 9.477, "c": 5.752, "beta": 104.52}, "sites": [["B", "4e", 0, 0.0995, 0.25], ["S", "8f", 0.0636, 0.4195, 0.9196], ["F", "4e", 0, 0.9595, 0.25], ["F", "8f", 0.1411, 0.1671, 0.332]], "relaxed_in": "r²SCAN+rVV10", "starting_structure": "a calculated one from the Alexandria database"}, "ground_state": {"method": "r²SCAN+rVV10", "program": "dft", "energy_above_hull_meV_per_atom": 57, "magnetic_order": "none"}, "notes_on_the_results": {"notes": ["The remaining notes are on the crystal's structure and ground state.", "The crystal's relaxation moved far from the starting structure."]}, "run_times": {"this_property": ["r²SCAN+rVV10 single point with band energies, 5 runs (12 atoms, 40 k-points): from 6 s (bands at 89 k-points) to 10 s (bands at 320 k-points) on 16 vCPUs (AMD EPYC), summing to 40 s.", "BoltzTraP2, band interpolation and Boltzmann transport (12 atoms, 4 bands, 606 irreducible k-points): 7 s on 4 vCPUs (Intel Xeon).", "Together these used 11 vCPU-minutes."]}}